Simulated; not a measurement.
{"formula": "Pd2Sc2O7", "space_group": "Fd-3m", "property": "refractive index and optical absorption", "method": {"name": "r²SCAN by independent particles, moved to HSE06's gap, without excitons, local fields, phonons or spin–orbit coupling", "program": "dft", "known_error": "In our tests on 54 crystals with direct gaps over 1.2 eV, it missed the refractive index measured below the gap by 3% on average, while Abbe numbers were about a quarter too high, and absorption near the edge was often only half the measured."}, "notes": ["If this gap lies between the filled and the empty d levels of Pd, excitations within that shell can absorb light far below it.", "The onsets share the error of HSE06's gap. We have no test on such crystals, and in our tests on nine compounds of Pd, Pt or Ir without moments, none an oxide, fluoride or chloride, HSE06 missed the measured gap by 0.3 eV on average, either way.", "Coordinates of k are in the reciprocal axes of the conventional cell.", "The remaining notes are on the crystal's structure and ground state.", "In our tests on compounds of Rh, Ir, Pd, Pt or Au with oxygen or a halogen, the gap in r²SCAN was typically 30 to 50% narrower than HSE06's, which may itself be too wide."], "structure": {"origin_choice": 2, "cell": {"a": 9.809}, "sites": [["Pd", "16c", 0, 0, 0], ["Sc", "16d", 0.5, 0.5, 0.5], ["O", "8b", 0.375, 0.375, 0.375], ["O", "48f", 0.3468, 0.125, 0.125]], "relaxed_in": "r²SCAN", "starting_structure": "a calculated one from the Alexandria database"}, "values": {"refractive_index_at_long_wavelengths": 2.7, "electronic_permittivity": 7.3, "refractive_index_at_589_nm": 2.93, "abbe_number": 9.1, "onset_of_direct_absorption_at_1_per_μm_eV": 3.08, "onset_above_band_gap_eV": 0.01, "onset_of_direct_absorption_at_10_per_μm_eV": 3.3, "direct_absorption_at_589_nm_per_μm": 0, "efficiency_of_an_ideal_solar_cell_0.5_μm_thick_by_direct_absorption_percent": 3.7}, "ground_state": {"method": "r²SCAN", "program": "dft", "energy_above_hull_meV_per_atom": 0, "magnetic_order": "none"}, "notes_on_the_results": {"notes": ["Every transition is moved up by 0.92 eV, which makes the least direct gap 3.07 eV, as in HSE06. That is also its band gap.", "The transition across r²SCAN's least direct gap, at a point near k = (0.44, 0, 0), is forbidden or nearly so: its Kane energy 2|p|²/m is under 0.01 eV. The first transition at that point whose mean Kane energy is 1 eV or more lies 0.77 eV higher.", "Up to 10 eV, the mean ε₂, smoothed, has peaks of 15 at 4.5 eV and 5.3 at 8.1 eV.", "Sunlight (AM1.5G) offers 1.5 mA/cm² above the band gap of 3.07 eV, of which a film 500 nm thick on a mirror, with no reflection at its front, absorbs 1.5. With only the radiative loss of a perfect absorber with that gap, a film's efficiency would be 3.7%."]}, "run_times": {"this_property": ["HSE06 single point with band energies (22 atoms, 4×4×4 k-mesh, bands at 1 k-point): 38 s on 16 vCPUs (AMD EPYC).", "r²SCAN single point with independent-particle optics, 2 runs (22 atoms, 4×4×4 k-mesh): 13 s (1 k-point for the optics, 70 empty bands) and 2.5 min (96 empty bands) on 4 vCPUs (AMD EPYC).", "Together these used 21 vCPU-minutes."]}}